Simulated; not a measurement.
{"formula": "PbTiO3", "space_group": "P4mm", "property": "a dopant's or impurity's charge states, levels and formation energy", "of": {"defect": "Rh on Ti's site"}, "series": ["Guests on Ti's site in PbTiO3 (P4mm)", "Rh on Ti's site in different crystals"], "results": {"r²SCAN": {"method": {"name": "r²SCAN supercell at one k-point, searched from several starting structures in PBEsol, corrected for its size, and set against HSE06's band edges, with the energies of the states that are stable or nearly so from a larger supercell of 115 atoms", "program": "VASP 6.6.1 for the supercells and the alignment of the band edges, and our DFT code for the host's permittivities, gap in HSE06 and competing phases, with our own scripts for the search, the relaxations and the size correction", "known_error": "As it's run here, against 33 measured levels of 4d and 5d metals on a site (21 in Si or Ge), this method was 0.18 eV off on average, or 14% of the gap (35% at worst), and mostly too high, where guessing mid-gap is 26% off. Any that it didn't find in the gap (5) count as at its edge. That passed our mark. The tests of the method as it's run here weren't blind: the calculation, and our rules for which values count, were refined after results on those cases had been seen, though nothing was fitted to them. Formation energies were checked only for 8 interstitial 3d metals in Si, and were 0.43 eV (16%) from measured ones on average, and mostly too low.", "formation_energies": "They are VASP's, all raised by 0.08 eV, which is our DFT code's difference from it on single points at a charge of −1, each with its own elements. That is because VASP's PAW files here are lighter."}, "values": {"host_band_gap_in_HSE06_eV": 3.06, "stable_charges": [2, 1, 0, -1, -2, -3], "transition_levels": [{"charges": "+2/+1", "above_valence_band_eV": 0.17, "below_conduction_band_eV": 2.89}, {"charges": "+1/0", "above_valence_band_eV": 0.61, "below_conduction_band_eV": 2.45}, {"charges": "0/-1", "above_valence_band_eV": 0.93, "below_conduction_band_eV": 2.13}, {"charges": "-1/-2", "above_valence_band_eV": 2.34, "below_conduction_band_eV": 0.71}, {"charges": "-2/-3", "above_valence_band_eV": 2.8, "below_conduction_band_eV": 0.25}], "formation_energy_with_fermi_level_at_valence_band_top_eV": {"+2": 0.51, "+1": 0.68, "0": 1.29, "-1": 2.21, "-2": 4.55, "-3": 7.36}, "formation_energy_with_fermi_level_in_mid_gap_eV": 0.69, "growth_for_these_energies": {"favours_the_defect": "most", "chemical_potentials_from_elements_at_0_K_eV": {"Rh": -0.62, "Ti": -7.84}, "in_equilibrium_with": ["solid Pb₃Rh₇O₁₅ from the Materials Project", "solid Pb₂Rh₂O₇ (structure by analogy)", "solid PbO from the Materials Project"]}, "unpaired_electrons": {"+2": 3, "+1": 2, "0": 1, "-1": 0, "-2": 1, "-3": 0}, "capture_of_a_carrier": {"charge_before": 0, "captures": "electron", "zero_phonon_line_eV": 2.13, "relaxation_energy_eV": 0.7, "mean_phonon_energy_meV": 66, "huang_rhys_factor": 10.6, "classical_barrier_to_nonradiative_capture_eV": 0.73, "emission_peak_if_radiative_eV": 1.43, "emission_width_at_300_K_eV": 0.55}}, "bader_charges": {"method": "Bader's partition of r²SCAN's density in our DFT code, on VASP's structures and spins, in units of e. They are usually much smaller than formal charges.", "by_the_cell's_charge": {"+2": {"guest": 1.94, "atom_that_it_replaces": 2.28, "nearest_neighbours": [{"element": "O", "count": 6, "mean_charge": -1.03, "in_the_perfect_crystal": -1.24}]}, "+1": {"guest": 1.83, "atom_that_it_replaces": 2.28, "nearest_neighbours": [{"element": "O", "count": 5, "mean_charge": -1.06, "in_the_perfect_crystal": -1.25}]}, "0": {"guest": 1.64, "atom_that_it_replaces": 2.28, "nearest_neighbours": [{"element": "O", "count": 6, "mean_charge": -1.13, "in_the_perfect_crystal": -1.24}]}, "−1": {"guest": 1.42, "atom_that_it_replaces": 2.28, "nearest_neighbours": [{"element": "O", "count": 6, "mean_charge": -1.17, "in_the_perfect_crystal": -1.24}]}, "−2": {"atom_that_it_replaces": 2.28, "nearest_neighbours": [{"element": "O", "count": 5, "mean_charge": -1.21, "in_the_perfect_crystal": -1.25}]}, "−3": {"guest": 0.77, "atom_that_it_replaces": 2.28, "nearest_neighbours": [{"element": "O", "count": 4, "mean_charge": -1.21, "in_the_perfect_crystal": -1.27}]}}}, "second_code": {"method": "Our DFT code repeated the stable states in r²SCAN as single points on VASP's structures and spins, with its own PAW files and its own energies of the elements. It then searched each for a lower electronic state, with the spin free and the atoms held. The structures, the band edges, any change in a larger supercell and any hydrogen-like estimate are taken from the first calculation, so those aren't checked.", "levels_above_valence_band": {"(+2/+1)": {"VASP_eV": 0.17, "dft_eV": 0.17, "difference_as_percent_of_the_gap": 0.2}, "(+1/0)": {"VASP_eV": 0.61, "dft_eV": 0.64, "difference_as_percent_of_the_gap": 0.9}, "(0/−1)": {"VASP_eV": 0.93, "dft_eV": 0.95, "difference_as_percent_of_the_gap": 0.7}, "(−1/−2)": {"VASP_eV": 2.34, "dft_eV": 2.32, "difference_as_percent_of_the_gap": -0.7}, "(−2/−3)": {"VASP_eV": 2.8, "dft_eV": 2.83, "difference_as_percent_of_the_gap": 1.0}}, "formation_energy_from_the_elements_in_mid_gap": {"VASP_eV": 7.83, "dft_eV": 7.91, "difference_as_percent": 1.1}, "search_by_charge": {"+2": "It found no state more than 0.05 eV lower.", "+1": "It found no state more than 0.05 eV lower.", "0": "It found no state more than 0.05 eV lower.", "−1": "It found no state more than 0.05 eV lower.", "−2": "It found no state more than 0.05 eV lower.", "−3": "It found no state more than 0.05 eV lower."}}, "g0w0": {"method": "Our DFT code ran G₀W₀ from r²SCAN, without spin–orbit coupling, on the host's own cell, with a k-mesh of 4×4×3, and on the defect's closed shells, with the supercell's 60 sites and one k-point. A closed shell's quasiparticle gives the level with the atoms held, and our own code corrects that for the cell's size, taking its charge as a point. VASP's energy of the relaxation that follows is added where an electron leaves, and subtracted where one arrives. A level that takes several electrons at once is the mean of its steps. These levels weren't converged in the cell's size or checked against measurements, and a d or f level can depend strongly on the functional from which G₀W₀ starts.", "host's_gap_eV": 3.33, "levels": {"(0/−1)": {"r²SCAN's_level_as_percent_of_HSE06's_gap": 30, "G₀W₀'s_level_above_its_valence_band_eV": 1.1, "as_percent_of_its_gap": 33, "steps": [{"from_charge": -1, "to_charge": 0, "G₀W₀'s_level_with_the_atoms_held_eV": 0.46, "r²SCAN's_relaxation_energy_eV": 0.62, "change_in_a_larger_supercell_eV": 0.03}]}, "(−2/−3)": {"r²SCAN's_level_as_percent_of_HSE06's_gap": 92, "G₀W₀'s_level_above_its_valence_band_eV": 3.19, "as_percent_of_its_gap": 96, "steps": [{"from_charge": -3, "to_charge": -2, "G₀W₀'s_level_with_the_atoms_held_eV": 2.37, "r²SCAN's_relaxation_energy_eV": 0.73, "change_in_a_larger_supercell_eV": 0.09}]}}}}, "HSE06": {"method": {"name": "HSE06 supercell at one k-point, with the atoms relaxed from where r²SCAN left them after a search in PBEsol, and also from where the other hybrid did, and corrected for its size, with r²SCAN's changes of energy in a larger supercell of 115 atoms", "program": "Our DFT code, after the semilocal runs in VASP 6.6.1, with our own scripts for the search, the relaxations and the size correction", "known_error": "As it's run here, against 33 measured levels of 4d and 5d metals on a site (21 in Si or Ge), this method was 0.12 eV off on average, or 10% of the gap (32% at worst), and mostly too high, where guessing mid-gap is 26% off. Any that it didn't find in the gap (6) count as at its edge. That passed our mark. The tests of the method as it's run here weren't blind: the calculation, and our rules for which values count, were refined after results on those cases had been seen, though nothing was fitted to them."}, "values": {"host_band_gap_eV": 3.12, "stable_charges": [1, 0, -1, -2, -3], "transition_levels": [{"charges": "+1/0", "above_valence_band_eV": 0.44, "below_conduction_band_eV": 2.68}, {"charges": "0/-1", "above_valence_band_eV": 0.82, "below_conduction_band_eV": 2.3}, {"charges": "-1/-2", "above_valence_band_eV": 2.26, "below_conduction_band_eV": 0.86}, {"charges": "-2/-3", "above_valence_band_eV": 2.96, "below_conduction_band_eV": 0.16}], "capture_of_a_carrier": {"charge_before": -2, "captures": "hole", "zero_phonon_line_eV": 2.26, "relaxation_energy_eV": 1.54, "mean_phonon_energy_meV": 49, "huang_rhys_factor": 31.1, "classical_barrier_to_nonradiative_capture_eV": 0.08, "emission_peak_if_radiative_eV": null, "emission_width_at_300_K_eV": null}}}, "DD-RSH-CAM": {"method": {"name": "DD-RSH-CAM supercell at one k-point, with the atoms relaxed from where r²SCAN left them after a search in PBEsol, and from its own state with a further hole, and corrected for its size, with r²SCAN's changes of energy in a larger supercell of 115 atoms", "program": "Our DFT code, after the semilocal runs in VASP 6.6.1, with our own scripts for the search, the relaxations and the size correction", "known_error": "As it's run here, against 31 measured levels of 4d and 5d metals on a site (21 in Si or Ge), this method was 0.17 eV off on average, or 13% of the gap (32% at worst), and mostly too high, where guessing mid-gap is 25% off. Any that it didn't find in the gap (6) count as at its edge. That passed our mark. It gave no value for 2 more. The tests of the method as it's run here weren't blind: the calculation, and our rules for which values count, were refined after results on those cases had been seen, though nothing was fitted to them."}, "values": {"host_band_gap_eV": 3.86, "stable_charges": [3, 1, 0, -1, -2, -3], "transition_levels": [{"charges": "+3/+1", "above_valence_band_eV": 0.15, "below_conduction_band_eV": 3.71}, {"charges": "+1/0", "above_valence_band_eV": 0.52, "below_conduction_band_eV": 3.34}, {"charges": "0/-1", "above_valence_band_eV": 1.04, "below_conduction_band_eV": 2.82}, {"charges": "-1/-2", "above_valence_band_eV": 2.23, "below_conduction_band_eV": 1.63}, {"charges": "-2/-3", "above_valence_band_eV": 3.35, "below_conduction_band_eV": 0.51}], "capture_of_a_carrier": {"charge_before": -2, "captures": "hole", "zero_phonon_line_eV": 2.23, "relaxation_energy_eV": 1.65, "mean_phonon_energy_meV": 48, "huang_rhys_factor": 34.1, "classical_barrier_to_nonradiative_capture_eV": 0.05, "emission_peak_if_radiative_eV": null, "emission_width_at_300_K_eV": null}}}}, "formation_energy_from_the_elements_in_mid_gap": {"about": "The guest comes from its element at 0 K, and any atom that it replaces returns to its own, so no compound limits their chemical potentials. The Fermi level is in the middle of HSE06's gap, and each method has its own lowest charge there. The elements have r²SCAN's structures and magnetic orders in each method, but for weak moments and moves worth under 0.05 eV, and any change that r²SCAN found in a larger supercell is added in each, unless the notes on HSE06 say otherwise. Unless it's noted otherwise, the r²SCAN and rev-vdW-DF2 values are VASP's, shifted by our DFT code's difference from it on single points in r²SCAN. The HSE06 value comes from the same code and supercells as its levels, with no dispersion forces. The rev-vdW-DF2 value comes from single points in VASP on r²SCAN's structures and spins, at each charge within 0.5 eV of the lowest in r²SCAN. HSE06's and rev-vdW-DF2's formation energies haven't been checked against measurements. HSE06's value rests on elemental Rh and Ti, and a hybrid is poorly suited to a metal with partly filled d bands.", "r²SCAN": {"program": "VASP, shifted towards our DFT code", "charge": -1, "energy_eV": 7.91}, "HSE06": {"program": "our DFT code", "charge": -1, "energy_eV": 7.68, "by_charge_with_fermi_level_at_valence_band_top_eV": {"+1": 7.98, "0": 8.42, "−1": 9.24, "−2": 11.49, "−3": 14.45}}, "rev-vdW-DF2": {"program": "VASP, shifted towards our DFT code", "charge": -1, "energy_eV": 7.66}, "agreement": {"on_the_sign": "they agree", "spread_eV": 0.25, "spread_as_percent_of_the_mean_size": 3}}, "explaining_quantities": {"about": "These are for the first supercell, and the charges that came out stable, except those whose energy is only an estimate. Each functional relaxes from the last one's structure, and stops once it's predicted to gain under 8 meV more (16 in r²SCAN, after its first step), so distances may be a few hundredths of an Å off its own minimum, or still the last one's. One k-point can split bonds that should be equal, by as much as 6% for a soft centre in a narrow gap, and so a splitting of that size doesn't show a real distortion. A guest's move off its site may be false too. Orbitals are Kohn–Sham ones at the supercell's one k-point, which misses the band edges, and count from that functional's own valence-band top with no correction for the cell's charge, so they aren't transition levels. The nearest atoms needn't all be bonded.", "host_band_edges_on_r²SCAN's_structure_with_the_mean_potentials_aligned": {"r²SCAN": {"valence_band_top_eV": 0.0, "conduction_band_bottom_eV": 2.14}, "HSE06": {"valence_band_top_eV": -0.37, "conduction_band_bottom_eV": 2.69}}, "host_static_permittivity_in_r²SCAN_principal_values": [16.8, 52.2, 52.2], "r²SCAN": {"moments_and_shares": "within VASP's atomic spheres", "nearest_atoms_of_the_replaced_atom_Å": {"O": [1.76, 1.97, 1.97, 1.97, 1.97]}, "by_charge": {"+2": {"nearest_atoms_Å": {"O": [1.8, 1.94, 1.94, 1.94, 1.94, 2.19]}, "guest_off_its_site_Å": 0.34, "largest_move_of_a_host_atom_Å": 0.3, "the_cell's_moment_μB": 3, "moment_on_the_guest_μB": 1.21, "highest_filled_orbital": {"eV": -0.49, "percent_on_the_guest": 5}, "lowest_empty_orbital": {"eV": -0.04, "percent_on_the_guest": 39}}, "+1": {"nearest_atoms_Å": {"O": [1.78, 1.98, 1.98, 1.98, 1.98, 2.19]}, "guest_off_its_site_Å": 0.31, "largest_move_of_a_host_atom_Å": 0.29, "the_cell's_moment_μB": 2, "moment_on_the_guest_μB": 0.97, "highest_filled_orbital": {"eV": -0.2, "percent_on_the_guest": 36}, "lowest_empty_orbital": {"eV": 0.33, "percent_on_the_guest": 52}}, "0": {"nearest_atoms_Å": {"O": [1.87, 1.98, 1.98, 2.02, 2.02, 2.23]}, "guest_off_its_site_Å": 0.31, "largest_move_of_a_host_atom_Å": 0.2, "the_cell's_moment_μB": 1, "moment_on_the_guest_μB": 0.54, "highest_filled_orbital": {"eV": 0.21, "percent_on_the_guest": 52}, "lowest_empty_orbital": {"eV": 0.68, "percent_on_the_guest": 55}}, "-1": {"nearest_atoms_Å": {"O": [2.0, 2.02, 2.02, 2.02, 2.03, 2.23]}, "guest_off_its_site_Å": 0.34, "largest_move_of_a_host_atom_Å": 0.19, "the_cell's_moment_μB": 0, "highest_filled_orbital": {"eV": 0.37, "percent_on_the_guest": 59}, "lowest_empty_orbital": {"eV": 2.31, "percent_on_the_guest": 2}}, "-2": {"nearest_atoms_Å": {"O": [2.04, 2.04, 2.04, 2.05, 2.35]}, "guest_off_its_site_Å": 0.21, "largest_move_of_a_host_atom_Å": 0.38, "the_cell's_moment_μB": 1, "moment_on_the_guest_μB": 0.81, "highest_filled_orbital": {"eV": 1.02, "percent_on_the_guest": 63}, "lowest_empty_orbital": {"eV": 2.32, "percent_on_the_guest": 2}}, "-3": {"nearest_atoms_Å": {"O": [2.02, 2.02, 2.03, 2.04, 2.69]}, "guest_off_its_site_Å": 0.25, "largest_move_of_a_host_atom_Å": 0.68, "the_cell's_moment_μB": 0, "highest_filled_orbital": {"eV": 1.72, "percent_on_the_guest": 77}, "lowest_empty_orbital": {"eV": 2.38, "percent_on_the_guest": 6}}}}, "HSE06": {"moments_and_shares": "Hirshfeld's and Voronoi's, in our DFT code", "nearest_atoms_of_the_replaced_atom_Å": {"O": [1.72, 1.98, 1.98, 1.98, 1.98]}, "by_charge": {"+1": {"nearest_atoms_Å": {"O": [1.74, 1.96, 1.97, 1.97, 1.97]}, "guest_off_its_site_Å": 0.34, "largest_move_of_a_host_atom_Å": 0.32, "the_cell's_moment_μB": 2, "moment_on_the_guest_μB": 0.98, "highest_filled_orbital": {"eV": -0.42, "percent_on_the_guest": 7}, "lowest_empty_orbital": {"eV": 1.15, "percent_on_the_guest": 44}}, "0": {"nearest_atoms_Å": {"O": [1.83, 1.98, 1.98, 2.01, 2.02, 2.26]}, "guest_off_its_site_Å": 0.33, "largest_move_of_a_host_atom_Å": 0.21, "the_cell's_moment_μB": 1, "moment_on_the_guest_μB": 0.51, "highest_filled_orbital": {"eV": -0.2, "percent_on_the_guest": 35}, "lowest_empty_orbital": {"eV": 1.63, "percent_on_the_guest": 45}}, "-1": {"nearest_atoms_Å": {"O": [1.99, 2.02, 2.02, 2.03, 2.03, 2.26]}, "guest_off_its_site_Å": 0.35, "largest_move_of_a_host_atom_Å": 0.2, "the_cell's_moment_μB": 0, "highest_filled_orbital": {"eV": -0.05, "percent_on_the_guest": 38}, "lowest_empty_orbital": {"eV": 3.27, "percent_on_the_guest": 1}}, "-2": {"nearest_atoms_Å": {"O": [2.05, 2.05, 2.06, 2.06, 2.37]}, "guest_off_its_site_Å": 0.21, "largest_move_of_a_host_atom_Å": 0.45, "the_cell's_moment_μB": 1, "moment_on_the_guest_μB": 0.79, "highest_filled_orbital": {"eV": 0.48, "percent_on_the_guest": 54}, "lowest_empty_orbital": {"eV": 3.28, "percent_on_the_guest": 1}}, "-3": {"nearest_atoms_Å": {"O": [2.05, 2.05, 2.06, 2.06, 2.72]}, "guest_off_its_site_Å": 0.26, "largest_move_of_a_host_atom_Å": 0.75, "the_cell's_moment_μB": 0, "highest_filled_orbital": {"eV": 1.59, "percent_on_the_guest": 70}, "lowest_empty_orbital": {"eV": 3.31, "percent_on_the_guest": 2}}}}, "DD-RSH-CAM": {"moments_and_shares": "Hirshfeld's and Voronoi's, in our DFT code", "nearest_atoms_of_the_replaced_atom_Å": {"O": [1.71, 1.98, 1.98, 1.98, 1.98]}, "by_charge": {"+3": {"nearest_atoms_Å": {"O": [1.71, 1.96, 1.97, 1.97, 2.01]}, "guest_off_its_site_Å": 0.47, "largest_move_of_a_host_atom_Å": 0.56, "the_cell's_moment_μB": 2, "moment_on_the_guest_μB": 0.88, "highest_filled_orbital": {"eV": -0.54, "percent_on_the_guest": 2}, "lowest_empty_orbital": {"eV": 1.72, "percent_on_the_guest": 21}}, "+1": {"nearest_atoms_Å": {"O": [1.71, 1.97, 1.97, 1.97, 1.97]}, "guest_off_its_site_Å": 0.38, "largest_move_of_a_host_atom_Å": 0.38, "the_cell's_moment_μB": 2, "moment_on_the_guest_μB": 0.94, "highest_filled_orbital": {"eV": -0.44, "percent_on_the_guest": 3}, "lowest_empty_orbital": {"eV": 1.77, "percent_on_the_guest": 41}}, "0": {"nearest_atoms_Å": {"O": [1.84, 2.02, 2.02, 2.02, 2.02, 2.21]}, "guest_off_its_site_Å": 0.39, "largest_move_of_a_host_atom_Å": 0.26, "the_cell's_moment_μB": 1, "moment_on_the_guest_μB": 0.23, "highest_filled_orbital": {"eV": -0.43, "percent_on_the_guest": 9}, "lowest_empty_orbital": {"eV": 2.4, "percent_on_the_guest": 21}}, "-1": {"nearest_atoms_Å": {"O": [1.98, 2.03, 2.03, 2.03, 2.04, 2.29]}, "guest_off_its_site_Å": 0.33, "largest_move_of_a_host_atom_Å": 0.19, "the_cell's_moment_μB": 0, "highest_filled_orbital": {"eV": -0.35, "percent_on_the_guest": 24}, "lowest_empty_orbital": {"eV": 4.0, "percent_on_the_guest": 1}}, "-2": {"nearest_atoms_Å": {"O": [2.05, 2.05, 2.06, 2.06, 2.41]}, "guest_off_its_site_Å": 0.22, "largest_move_of_a_host_atom_Å": 0.49, "the_cell's_moment_μB": 1, "moment_on_the_guest_μB": 0.84, "highest_filled_orbital": {"eV": -0.11, "percent_on_the_guest": 49}, "lowest_empty_orbital": {"eV": 3.99, "percent_on_the_guest": 0}}, "-3": {"nearest_atoms_Å": {"O": [2.06, 2.06, 2.07, 2.07, 2.73]}, "guest_off_its_site_Å": 0.26, "largest_move_of_a_host_atom_Å": 0.76, "the_cell's_moment_μB": 0, "highest_filled_orbital": {"eV": 1.54, "percent_on_the_guest": 72}, "lowest_empty_orbital": {"eV": 4.0, "percent_on_the_guest": 1}}}}}, "structure": {"host": {"relaxed_in": "r²SCAN", "relaxed_by": "our DFT code", "cell": {"a": 3.842, "c": 4.483}, "sites": [["Pb", "1a", 0, 0, 0], ["Ti", "1b", 0.5, 0.5, 0.4515], ["O", "1b", 0.5, 0.5, 0.8398], ["O", "2c", 0.5, 0, 0.3487]], "starting_structure": "a measured one from the Crystallography Open Database"}, "defect_in_r²SCAN": {"supercell_vectors_Å": [[7.685, -3.842, 4.483], [3.842, 7.685, -4.483], [-3.842, 7.685, 4.483]], "the_16_nearest_atoms_from_the_guest_by_charge_Å": {"+2": [["O", 0.02, 0.01, 1.8], ["O", 1.93, -0.01, -0.22], ["O", -1.93, 0.0, -0.19], ["O", 0.0, -1.93, -0.21], ["O", 0.0, 1.93, -0.21], ["O", -0.01, 0.0, -2.19], ["Pb", -2.0, -2.0, -1.73], ["Pb", 2.0, 2.0, -1.76], ["Pb", -2.01, 2.01, -1.74], ["Pb", 2.02, -2.01, -1.75], ["Pb", -1.92, 1.9, 2.78], ["Pb", -1.93, -1.91, 2.77], ["Pb", 1.91, -1.92, 2.78], ["Ti", 0.0, 3.88, 0.31], ["Ti", 3.88, 0.01, 0.32], ["Ti", 0.01, -3.88, 0.31]], "+1": [["O", 0.01, 0.0, 1.78], ["O", 1.96, -0.01, -0.23], ["O", 0.0, 1.96, -0.22], ["O", 0.0, -1.97, -0.22], ["O", -1.97, 0.0, -0.21], ["O", -0.01, 0.0, -2.19], ["Pb", -1.99, -1.99, -1.73], ["Pb", 1.99, 1.99, -1.76], ["Pb", -2.0, 2.0, -1.75], ["Pb", 2.0, -1.99, -1.75], ["Pb", 1.91, -1.92, 2.75], ["Pb", -1.93, -1.91, 2.75], ["Ti", 3.85, 0.01, 0.3], ["Ti", 0.01, 3.86, 0.29], ["Pb", -1.93, 1.9, 2.76], ["Ti", 0.0, -3.86, 0.29]], "0": [["O", 0.02, 0.0, 1.87], ["O", 1.97, -0.01, -0.22], ["O", -1.97, 0.01, -0.19], ["O", 0.0, 2.01, -0.17], ["O", 0.0, -2.02, -0.16], ["O", -0.01, -0.02, -2.23], ["Pb", -1.96, -1.99, -1.7], ["Pb", 1.95, 1.99, -1.74], ["Pb", -1.97, 2.0, -1.72], ["Pb", 1.97, -2.0, -1.72], ["Pb", 1.87, -1.88, 2.7], ["Pb", -1.89, -1.88, 2.7], ["Pb", -1.89, 1.87, 2.72], ["Pb", 1.88, 1.9, 2.74], ["Ti", 3.84, 0.0, 0.29], ["Ti", 0.01, 3.86, 0.3]], "-1": [["O", 0.02, 0.03, 2.0], ["O", 2.02, -0.01, -0.12], ["O", 0.01, 2.02, -0.12], ["O", -2.02, 0.0, -0.11], ["O", 0.0, -2.02, -0.11], ["O", -0.02, -0.02, -2.23], ["Pb", -1.96, -1.97, -1.65], ["Pb", -1.97, 1.97, -1.67], ["Pb", 1.95, 1.98, -1.69], ["Pb", 1.96, -1.99, -1.68], ["Pb", -1.82, 1.81, 2.66], ["Pb", 1.82, -1.82, 2.67], ["Pb", -1.84, -1.82, 2.67], ["Pb", 1.83, 1.83, 2.69], ["Ti", 3.85, 0.0, 0.33], ["Ti", 0.02, 3.87, 0.31]], "-2": [["O", -2.02, 0.0, -0.21], ["O", 2.03, -0.01, -0.14], ["O", -0.01, -2.03, -0.19], ["O", 0.01, 2.04, -0.17], ["O", -0.01, 0.0, 2.35], ["O", 0.0, -0.01, -2.58], ["Pb", 1.9, -1.94, -1.77], ["Pb", -1.92, 1.92, -1.78], ["Pb", 1.91, 1.95, -1.77], ["Pb", -1.93, -1.94, -1.8], ["Pb", -1.79, -1.79, 2.58], ["Pb", 1.81, 1.81, 2.58], ["Pb", -1.82, 1.82, 2.59], ["Pb", 1.83, -1.81, 2.59], ["Ti", -3.85, 0.02, 0.2], ["Ti", 3.86, 0.0, 0.23]], "-3": [["O", 2.02, 0.0, -0.02], ["O", -2.02, -0.01, -0.16], ["O", 0.0, 2.03, -0.08], ["O", -0.03, -2.03, -0.12], ["O", -0.03, -0.03, 2.69], ["O", -0.03, -0.07, -2.79], ["Pb", 1.82, -1.88, -1.73], ["Pb", 1.85, 1.89, -1.72], ["Pb", -1.87, 1.86, -1.76], ["Pb", -1.9, -1.9, -1.79], ["Pb", 1.76, 1.76, 2.61], ["Pb", -1.79, -1.8, 2.68], ["Pb", -1.83, 1.81, 2.68], ["Pb", 1.81, -1.83, 2.7], ["Ti", -3.83, 0.01, 0.24], ["Ti", 3.84, -0.02, 0.28]]}}}, "notes": {"on all the methods": ["Charges from +3 to −3 were calculated, in a supercell of 60 atoms whose images lie 9.7 Å apart. There, at one mean-value k-point, away from Γ, VASP relaxed 77 defect structures with PBEsol, and then, with r²SCAN, the best at each charge that the defect held. A relaxation stops, often at its first step in the second functional, once it is predicted to gain under 4 meV more in the first or 8 meV in the second (16 after its first step), and that gain is counted. One that runs out of steps may have up to 50 meV left. The size correction (after Kumagai and Oba) uses a static permittivity of 17 to 52 by axis. Of the structures in PBEsol, 40 began from random distortions, at charges of +2, +1, 0, −1, −2 and −3, and seven of these came to no usable end. Where PBEsol left other forms near the best there, the lowest few were relaxed in r²SCAN too. Last, seven in PBEsol began from the best structure of a nearby charge. That stage found no clearly lower state that is counted.", "Only the nearest neighbours are listed, so longer bonds may be left out.", "Every value leaves out spin–orbit coupling, which in r²SCAN narrows the host's gap by 0.02 eV (1%).", "The host was relaxed with its symmetry kept. On a coarser k-mesh that both codes took, VASP's gap with the supercell's PAW files differs from our DFT code's in HSE06 by −0.065 eV (−2.1%), and in DD-RSH-CAM by −0.062 eV (−1.7%). The conduction-band bottom is set by our DFT code's gap, so depths below it from VASP's cells would change by as much against VASP's own.", "DD-RSH-CAM's share of exact exchange comes from the electronic permittivity in r²SCAN, and wasn't made self-consistent. Fitted to the screening in the random-phase approximation on r²SCAN's bands, its inverse range is 1.40 Å⁻¹.", "The search can still miss a lower structure. In 91 settled defects of a random sample, twelve further random starting structures at each charge that they held lowered the least energy at some Fermi level by over 0.1 eV in 11, in r²SCAN's first supercell. The median of those falls was 0.4 eV (17% of the gap), and the largest 1.9 eV. Counting unstable charges too, 27 of 424 states fell by over 0.1 eV. This record's values include no such further random structures.", "To scale any error here, 0.1 eV is 3.3% of this crystal's gap in HSE06. The tests and other runs of ours that the methods' notes cite mostly used earlier builds of the programs."], "on r²SCAN": ["Aligned by the mean electrostatic potential, HSE06's valence-band top lies 0.37 eV below r²SCAN's, and its conduction-band bottom 0.55 eV above r²SCAN's, whose gap is 2.14 eV with the supercell's settings. Unless it is said below, a deep level stays put while those edges move, so its depth changes by that edge's shift.", "With r²SCAN, VASP also relaxed the states that are stable or nearly so in a larger supercell, of 115 atoms whose images lie 12.2 Å apart, and corrected them likewise. That changed their energies by +0.01 eV at +2, +0.02 eV at +1, +0.04 eV at 0, +0.07 eV at −1, +0.14 eV at −2 and +0.23 eV at −3. The results include those changes, while the structures and the relaxation that follows a capture are the first cell's. Any other charge takes the change of the nearest one that was repeated. Counting from the valence-band top, the first cell alone gave (+2/+1) at 0.15 eV; (+1/0) at 0.59 eV; (0/−1) at 0.90 eV; (−1/−2) at 2.28 eV; (−2/−3) at 2.71 eV.", "At a charge of −1, it has 6 O at 2.00 to 2.23 Å, where Ti had 5 O at 1.74 to 1.98 Å, and lies 0.3 Å off the site. At a charge of −2, with one unpaired electron and 80% of the atoms' spin on one Rh, it has 5 O at 2.04 to 2.35 Å, where Ti had 5 O at 1.74 to 1.98 Å. At a charge of 0, with one unpaired electron and 81% of the atoms' spin on one Rh and one O, it has 6 O at 1.87 to 2.23 Å, where Ti had 5 O at 1.74 to 1.98 Å, and lies 0.3 Å off the site. At a charge of +1, with two unpaired electrons and 79% of the atoms' spin on one Rh and one O, it has 5 O at 1.78 to 1.98 Å, where Ti had 5 O at 1.74 to 1.98 Å, and lies 0.3 Å off the site. At a charge of −3, it has 4 O at 2.03 Å, where Ti had 5 O at 1.74 to 1.98 Å (of which 1 O is now 2.69 Å away).", "At a charge of 0 the defect can capture an electron from the conduction-band bottom, which frees 2.13 eV. The atoms then move, by 3.4 amu^½ Å in mass-weighted distance, and give 0.70 eV to phonons, so the emission peaks at 1.43 eV. Of that relaxation, 0.29 eV is the correction for the cell's size, mostly for the ions' polarisation beyond it. The motion and its forces are only those within the cell. By the forces that set off that motion, the phonons' mean energy is 66 meV, and so the Huang–Rhys factor is 11. That makes the band 0.51 eV wide at half its height in the cold, and 0.55 eV at 300 K. The two states' parabolas cross 0.73 eV up, which is the classical barrier to capture without light. Any error in HSE06's gap passes into these energies. Stiff modes rule the phonons' mean energy, so the Huang–Rhys factor is a lower bound. This isn't the light of a transition within Rh's own d or f shells, which wasn't calculated. In our tests of an earlier version of this method in GaN, emission peaks were 0.15 to 0.9 eV too low, or 4 to 26% of its gap.", "Where Rh has a partly filled d or f shell, its levels are less sure, since r²SCAN misplaces such a shell. That near the valence-band top, and at so high a charge, (+2/+1) may not lie in the gap at all, given the error of the correction for the cell's size. That near the conduction-band bottom, and at so high a charge, (−2/−3) may not lie in the gap at all, given the error of the correction for the cell's size. No sure result came of the search for a distortion that traps a hole at a charge of −3, so a lower state at a charge of −2 may have been missed.", "These further numbers aren't settled. At a charge of −2 the search for a trapped hole found one that is bound by 2.43 eV, but its level reached the gap's other edge, where this method can't follow it. The distortion that traps the hole costs 0.38 eV, so that its light would peak at 0.25 eV.", "O₂ is taken as no richer than at 1000 K and 1 bar, and all else is at 0 K. With the Fermi level less than 0.84 eV below the conduction-band bottom its energy is below zero, so it would form until it had pushed the Fermi level back.", "At a charge of +3, where it isn't stable, the last carriers may be the band's own, which only so small a cell holds near the defect. The level (+2/+1) lies inside r²SCAN's own valence band, and would leave the gap if it moved with that edge to HSE06's. The level (−2/−3) lies inside r²SCAN's own conduction band, and would leave the gap if it moved with that edge to HSE06's. Its structure at a charge of +2 isn't described here, and may differ by bonds that are broken or made. In such a compound of Pb and Ti, HSE06's gap may be too wide as well as too narrow, and the levels' depths err with it. The edges' error also passes into the formation energies of charged states, and of those with a shallow or localised carrier.", "The chemical potentials rest on energies at 0 K in r²SCAN, by our DFT code, of the elements, the host and any competing phases, each relaxed within its symmetry and searched for lower magnetic states in small cells. Those phases were picked from lists of known and predicted crystals by earlier calculations and learned potentials' estimates, so one may have been missed. Unmeasured cells that seem to be only the host with a little of the guest weren't counted.", "The potentials depend on a compound of which our lists have no measured structure. If it isn't really so stable, the defect would usually cost less."], "on HSE06": ["Our DFT code then relaxed the perfect cell and eight of the defect's structures in HSE06, on the same lattice. The perfect cell's atoms moved by up to 0.04 Å, which gained 0.22 eV, and the defect's structures were given the same moves beforehand. The valence-band top and the gap of 3.12 eV are HSE06's by our DFT code for the crystal's own cell, whose atoms were relaxed likewise, but on a k-mesh and with its symmetry kept. That widened the gap by 0.06 eV.", "At each structure's end our DFT code searched for a lower electronic state, with the net spin free. The atoms were held in that search, so it can miss a state that is lower only once they have moved. For the states that count it found none more than 0.03 eV lower.", "At a charge of +3 the defect was also relaxed from the structure and spin that it first had in DD-RSH-CAM, which gave the state that counts, whose gain on relaxing is from there.", "With r²SCAN, VASP also relaxed the states that are stable or nearly so in a larger supercell, of 115 atoms whose images lie 12.2 Å apart, and corrected them likewise. That changed their energies by +0.01 eV at +2, +0.02 eV at +1, +0.04 eV at 0, +0.07 eV at −1, +0.14 eV at −2 and +0.23 eV at −3. HSE06 wasn't run in that cell, and its energies at those charges are given the same changes. Any other charge takes the change of the nearest one that was repeated.", "As the Fermi level rises through the gap, the defect's charge goes from +1 to 0, then −1, then −2, then −3. (+1/0) lies 0.44 eV above the valence-band top and 2.68 eV below the conduction-band bottom. (0/−1) lies 0.82 eV above the valence-band top and 2.30 eV below the conduction-band bottom. (−1/−2) lies 2.26 eV above the valence-band top and 0.86 eV below the conduction-band bottom. (−2/−3) lies 2.96 eV above the valence-band top and 0.16 eV below the conduction-band bottom.", "Counting from the valence-band top, the study from r²SCAN's energies, in HSE06's gap of 3.06 eV on r²SCAN's structure, has (+2/+1) at 0.16 eV; (+1/0) at 0.61 eV; (0/−1) at 0.93 eV; (−1/−2) at 2.34 eV; (−2/−3) at 2.80 eV.", "At a charge of −1, it has 6 O at 1.99 to 2.26 Å, where Ti had 5 O at 1.70 to 1.98 Å, and lies 0.3 Å off the site. At a charge of 0, with one unpaired electron and 84% of the atoms' spin on one Rh and one O, it has 5 O at 1.83 to 2.02 Å, where Ti had 5 O at 1.70 to 1.98 Å, and lies 0.3 Å off the site. At a charge of −2, with one unpaired electron and 79% of the atoms' spin on one Rh, it has 5 O at 2.05 to 2.37 Å, where Ti had 5 O at 1.70 to 1.98 Å. At a charge of +1, with two unpaired electrons and 82% of the atoms' spin on one Rh and one O, it has 5 O at 1.74 to 1.97 Å, where Ti had 5 O at 1.70 to 1.98 Å, and lies 0.3 Å off the site. At a charge of −3, it has 4 O at 2.05 Å, where Ti had 5 O at 1.70 to 1.98 Å (of which 1 O is now 2.72 Å away), and lies 0.3 Å off the site, and one O atom has moved 0.7 Å away from the defect's site.", "The defect's own relaxation in HSE06 gained 0.04 eV at +3, 0.03 eV at +2, 0.02 eV at +1, 0.01 eV at 0, 0.02 eV at −1, 0.04 eV at −2 and 0.07 eV at −3.", "At a charge of −2 the defect can capture a hole from the valence-band top, which frees 2.26 eV. The atoms then move, by 4.7 amu^½ Å in mass-weighted distance, and give 1.54 eV to phonons, so the emission peaks at 0.72 eV. Of that relaxation, 0.23 eV is the correction for the cell's size, mostly for the ions' polarisation beyond it. The motion and its forces are only those within the cell. By the forces that set off that motion, the phonons' mean energy is 49 meV, and so the Huang–Rhys factor is 31. That makes the band 0.65 eV wide at half its height in the cold, and 0.75 eV at 300 K. The two states' parabolas cross 0.08 eV up, which is the classical barrier to capture without light. Any error in HSE06's gap passes into these energies. Stiff modes rule the phonons' mean energy, so the Huang–Rhys factor is a lower bound. This isn't the light of a transition within Rh's own d or f shells, which wasn't calculated. By these energies so much of what the capture frees goes to phonons that it would hardly give light, so its peak and width are only for information. This hybrid's light, as it's calculated here, wasn't checked against measurement.", "Where Rh has a partly filled d or f shell, its levels are less sure, since its starting structures and spins come from semilocal functionals, and a hybrid too can misplace such a shell. That near the conduction-band bottom, and at so high a charge, (−2/−3) may not lie in the gap at all, given the error of the correction for the cell's size. No sure result came of the search for a distortion that traps a hole at a charge of −3, so a lower state at a charge of −2 may have been missed.", "In such a compound of Pb and Ti, HSE06's gap may be too wide as well as too narrow, and the levels' depths err with it.", "The search can miss holes that are trapped on separate anions, and the hybrid was given a further start for them only where its notes say so, on one choice of atoms. So a state with several holes may lie lower than any here, by some tenths of an eV or more, which would move or add levels on the valence band's side."], "on DD-RSH-CAM": ["Our DFT code then relaxed the perfect cell and eight of the defect's structures in DD-RSH-CAM, on the same lattice. The perfect cell's atoms moved by up to 0.05 Å, which gained 0.43 eV, and the defect's structures were given the same moves beforehand. The valence-band top and the gap of 3.86 eV are DD-RSH-CAM's by our DFT code for the crystal's own cell, whose atoms were relaxed likewise, but on a k-mesh and with its symmetry kept. That widened the gap by 0.10 eV. DD-RSH-CAM's share of exact exchange falls from 100% at short range to 17% at long range, which is the inverse of the crystal's electronic permittivity, and is half way between at 0.3 Å. Where a band edge is made of d levels whose shell isn't full, DD-RSH-CAM's gap can be far too wide: by 1 to 3 eV in the monoxides from MnO to NiO (Liu et al., 2020, J. Phys.: Condens. Matter 32, 015502). In our tests it is 0.7 eV too wide in TiO₂, whose shell is empty, and in LiCoO₂, whose cobalt has no moment, it is 6.5 eV where HSE06 gives 4.2.", "At each structure's end our DFT code searched for a lower electronic state, with the net spin free. The atoms were held in that search, so it can miss a state that is lower only once they have moved. At a charge of +3 the state that counts is that search's, with two unpaired electrons, and lies 0.83 eV below the state with no net spin from which the search began, which is part of its gain on relaxing.", "At a charge of +1 the defect was also relaxed from this hybrid's state at a charge of 0, with a further hole put on another O nearby, which gave no clearly lower state with that hole trapped.", "With r²SCAN, VASP also relaxed the states that are stable or nearly so in a larger supercell, of 115 atoms whose images lie 12.2 Å apart, and corrected them likewise. That changed their energies by +0.01 eV at +2, +0.02 eV at +1, +0.04 eV at 0, +0.07 eV at −1, +0.14 eV at −2 and +0.23 eV at −3. DD-RSH-CAM wasn't run in that cell, and its energies at those charges are given the same changes. Any other charge takes the change of the nearest one that was repeated.", "As the Fermi level rises through the gap, the defect's charge goes from +3 to +1, then 0, then −1, then −2, then −3. (+3/+1) lies 0.15 eV above the valence-band top and 3.71 eV below the conduction-band bottom. It takes more than one electron at once (negative U), and there the charge +2 lies 0.22 eV higher. (+1/0) lies 0.52 eV above the valence-band top and 3.34 eV below the conduction-band bottom. (0/−1) lies 1.04 eV above the valence-band top and 2.82 eV below the conduction-band bottom. (−1/−2) lies 2.23 eV above the valence-band top and 1.63 eV below the conduction-band bottom. (−2/−3) lies 3.35 eV above the valence-band top and 0.51 eV below the conduction-band bottom.", "Counting from the valence-band top, the study from r²SCAN's energies, in HSE06's gap of 3.1 eV, has (+2/+1) at 0.16 eV; (+1/0) at 0.61 eV; (0/−1) at 0.93 eV; (−1/−2) at 2.34 eV; (−2/−3) at 2.80 eV. That puts (+2/+1) 2.89 eV, (+1/0) 2.45 eV, (0/−1) 2.13 eV, (−1/−2) 0.72 eV and (−2/−3) 0.25 eV below HSE06's conduction-band bottom.", "At a charge of −1, it has 6 O at 1.98 to 2.29 Å, where Ti had 5 O at 1.69 to 1.98 Å, and lies 0.3 Å off the site. At a charge of 0, with one unpaired electron and 67% of the atoms' spin on one O, it has 6 O at 1.84 to 2.21 Å, where Ti had 5 O at 1.69 to 1.98 Å, and lies 0.4 Å off the site. At a charge of −2, with one unpaired electron and 83% of the atoms' spin on one Rh, it has 5 O at 2.05 to 2.41 Å, where Ti had 5 O at 1.69 to 1.98 Å. At a charge of +1, with two unpaired electrons and 88% of the atoms' spin on one Rh and one O, it has 5 O at 1.71 to 1.97 Å, where Ti had 5 O at 1.69 to 1.98 Å, and lies 0.4 Å off the site. At a charge of −3, it has 4 O at 2.07 Å, where Ti had 5 O at 1.69 to 1.98 Å (of which 1 O is now 2.73 Å away), and lies 0.3 Å off the site, and one O atom has moved 0.8 Å away from the defect's site.", "The defect's own relaxation in DD-RSH-CAM gained 1.61 eV at +3, 0.11 eV at +2, 0.06 eV at +1, 0.09 eV at 0, 0.03 eV at −1, 0.11 eV at −2 and 0.20 eV at −3.", "At a charge of −2 the defect can capture a hole from the valence-band top, which frees 2.23 eV. The atoms then move, by 4.6 amu^½ Å in mass-weighted distance, and give 1.65 eV to phonons, so the emission peaks at 0.58 eV. Of that relaxation, 0.24 eV is the correction for the cell's size, mostly for the ions' polarisation beyond it. The motion and its forces are only those within the cell. By the forces that set off that motion, the phonons' mean energy is 48 meV, and so the Huang–Rhys factor is 34. That makes the band 0.67 eV wide at half its height in the cold, and 0.78 eV at 300 K. The two states' parabolas cross 0.05 eV up, which is the classical barrier to capture without light. Any error in DD-RSH-CAM's gap passes into these energies. Stiff modes rule the phonons' mean energy, so the Huang–Rhys factor is a lower bound. This isn't the light of a transition within Rh's own d or f shells, which wasn't calculated. By these energies so much of what the capture frees goes to phonons that it would hardly give light, so its peak and width are only for information. This hybrid's light, as it's calculated here, wasn't checked against measurement.", "Where Rh has a partly filled d or f shell, its levels are less sure, since its starting structures and spins come from semilocal functionals, and a hybrid too can misplace such a shell. That near the valence-band top, and at so high a charge, (+3/+1) may not lie in the gap at all, given the error of the correction for the cell's size. No sure result came of the search for a distortion that traps a hole at a charge of −3, so a lower state at a charge of −2 may have been missed.", "The search can miss holes that are trapped on separate anions, and the hybrid was given a further start for them only where its notes say so, on one choice of atoms. So a state with several holes may lie lower than any here, by some tenths of an eV or more, which would move or add levels on the valence band's side.", "A further hole began with its spin parallel to the others. "]}, "run_times": ["HSE06 single point, with a search for lower states, in our DFT code, 2 runs (60 atoms): 109 to 396 s each on 8 vCPUs (AMD EPYC).", "HSE06 relaxation, with a search for lower states, in our DFT code, 9 runs (60 atoms): 192 to 2,304 s each on 8 vCPUs (AMD EPYC, Intel Xeon).", "HSE06 band edges of the host in our DFT code (5 atoms): 8 s on 16 vCPUs (AMD EPYC).", "HSE06 relaxation of the host's own cell in our DFT code (5 atoms): 46 s on 8 vCPUs (Intel Xeon).", "HSE06 band edges of the host in our DFT code (5 atoms): 23 s on 8 vCPUs (Intel Xeon).", "DD-RSH-CAM single point, with a search for lower states, in our DFT code, 2 runs (60 atoms): 395 to 433 s each on 8 vCPUs (AMD EPYC, Intel Xeon).", "DD-RSH-CAM relaxation, with a search for lower states, in our DFT code, 10 runs (60 atoms): 430 to 8,093 s each on 8 vCPUs (AMD EPYC, Intel Xeon).", "DD-RSH-CAM band edges of the host in our DFT code (5 atoms): 13 s on 16 vCPUs (AMD EPYC).", "DD-RSH-CAM relaxation of the host's own cell in our DFT code (5 atoms): 74 s on 8 vCPUs (Intel Xeon).", "DD-RSH-CAM band edges of the host in our DFT code (5 atoms): 29 s on 8 vCPUs (AMD EPYC).", "HSE06 single point of a reference in our DFT code, 2 runs (1 to 2 atoms): 18 to 37 s each on 8 vCPUs (AMD EPYC).", "r²SCAN single point, with a search for lower states, in our DFT code, 7 runs (60 atoms): 54 to 207 s each on 8 vCPUs (AMD EPYC, Intel Xeon).", "r²SCAN single point of a reference in our DFT code, 2 runs (1 to 2 atoms): 3 to 6 s each on 8 vCPUs (AMD EPYC).", "G₀W₀ of the host in our DFT code (5 atoms): 7 s on 16 vCPUs (AMD EPYC).", "G₀W₀ of a doped supercell in our DFT code, 2 runs (60 atoms): 55 to 126 s each on 16 vCPUs (Intel Xeon)."]}